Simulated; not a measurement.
{"material": "amorphous Si₃₀Te₇₀ oxide", "family": "optical oxide films and glasses", "design": {"base": "Te", "second": "Si", "second_percent": 30, "third": null, "third_percent": 0, "fourth": null, "fourth_percent": 0}, "nominal_atomic_percent": {"O": 66.67, "Si": 10.0, "Te": 23.33}, "method": "One cell of this glass, which learned potentials quenched from the melt and DFT then relaxed. One cell's values scatter about the glass's. Springs kept the hot anions from pairing. So fast a quench leaves more disorder than a real glass has, and the composition may really crystallise or unmix. VASP then calculated the cells in r²SCAN+rVV10 at one k-point, without spin. A cell counts as relaxed if no force is over 0.15 eV/Å. A learned potential proposes how the ions follow a strain or a field, and directions in which it slides are pinned. That can leave one cell's modulus a fifth too high. The moduli are Voigt's averages, an upper bound. Neighbours are counted within 1.32 times the cation's usual distance to its three nearest anions, and their means are over the cations. The mean bond length averages each kind of bond's median. The formation energy is from the elements' crystals and molecules, whose runs had their own cutoff and k-meshes, with no correction. The electrons' responses are plain r²SCAN's. The spectrum is of independent electrons on a finer mesh, with the empty bands raised by HSE06's shift. Tauc's line is fitted where α is 30,000 to 200,000 per cm, and no gap is given where it ends well below the cells' lowest transitions. The index is at 633 nm, from ε∞ in a finite field, with that spectrum's dispersion.", "check_against_measurements": {"summary": "Against measurements on dense films and bulk glasses of oxides and oxynitrides, this method's mean error, and its root-mean-square error in a change, were: density 1% low and 5% (45 cases); Young's modulus 18% low and 21% (29 cases); index 1% high and 3% (34 cases); dielectric constant κ 3% low and 37% (76 cases); Tauc gap 13% low and 23% (31 cases, and 1 with no value). Over amorphous materials of all sorts, they were 1% high and 2% for 50 bond lengths, and 1% high and 13% for 53 coordination numbers. No formation energy or thermal conductivity was compared.", "properties": {"density": {"bar": "met", "least_change_taken_as_resolved": "12%"}, "Young's modulus": {"bar": "missed, with an error in a change of 21% (23% among films), against a bar of 11% and 64% for predicting no change", "least_change_taken_as_resolved": "26%"}, "refractive index": {"bar": "missed, with an error in a change of 4.1% among films, against a bar of 3.5% and 19% for predicting no change", "least_change_taken_as_resolved": "7%"}, "dielectric constant κ": {"bar": "missed, with an error in a change of 37% (45% among films), against a bar of 15% and 90% for predicting no change", "least_change_taken_as_resolved": "57%"}, "Tauc gap": {"bar": "missed, with an error in a change of 23%, against a bar of 9% and 39% for predicting no change", "least_change_taken_as_resolved": "26%"}, "mean bond length": {"bar": "missed, with an error in a change of 2.7% among films, against a bar of 2% and 22% for predicting no change", "least_change_taken_as_resolved": "4%"}, "mean coordination number": {"bar": "missed, with an error in a change of 13% (15% among films), against a bar of 10% and 69% for predicting no change", "least_change_taken_as_resolved": "17%"}}}, "atoms_in_the_cell": {"O": 66, "Si": 10, "Te": 23}, "density_g_per_cm3": 4.711, "youngs_modulus_gpa": 39.703, "mean_coordination": 3.939, "mean_bond_length_angstrom": 1.853, "formation_energy_ev_per_atom": -1.619, "static_dielectric_constant": 13.589, "refractive_index": 1.966, "tauc_gap_ev": 3.791, "bulk_modulus_gpa": 30.072, "shear_modulus_gpa": 15.509, "electronic_dielectric_constant": 3.685, "hse06_gap_between_levels_at_gamma_ev": 3.729, "failures": [], "structure_from_the_learned_potential": {"cubic_cell_side_angstrom": 11.281, "positions_angstrom": {"O": [[5.104, 2.762, 5.731], [0.088, 2.05, 7.373], [9.554, 8.645, 8.888], [7.629, 9.464, 0.619], [9.266, 5.691, 9.598], [10.024, 4.113, 2.603], [2.17, 2.623, 11.184], [2.792, 3.817, 5.032], [2.021, 0.411, 6.926], [2.192, 1.343, 4.424], [10.114, 5.871, 4.71], [10.22, 2.507, 9.969], [4.701, 6.744, 0.628], [8.993, 10.976, 10.209], [7.639, 4.721, 4.694], [3.391, 8.173, 3.114], [4.613, 3.232, 3.23], [2.278, 6.237, 1.844], [1.988, 6.812, 8.245], [2.379, 8.825, 10.019], [5.758, 8.682, 2.205], [4.381, 0.054, 5.707], [7.029, 4.374, 9.354], [8.489, 3.606, 0.522], [1.143, 0.198, 1.899], [4.945, 5.321, 4.903], [6.669, 2.023, 10.574], [6.982, 7.015, 9.091], [6.952, 0.845, 5.826], [5.894, 0.707, 1.579], [0.142, 7.074, 10.331], [5.564, 8.617, 10.515], [8.901, 9.75, 5.416], [6.673, 5.193, 2.051], [9.238, 6.739, 0.7], [2.064, 3.995, 8.883], [4.37, 5.561, 7.945], [5.109, 8.39, 5.301], [8.682, 2.125, 7.754], [8.232, 5.478, 7.271], [10.989, 10.722, 7.853], [1.76, 3.198, 2.633], [7.031, 9.679, 8.626], [9.836, 10.959, 1.493], [9.643, 8.339, 3.203], [0.257, 3.314, 4.805], [10.999, 4.771, 0.024], [1.148, 8.778, 1.209], [7.841, 2.536, 3.138], [6.672, 10.243, 4.064], [5.941, 2.217, 8.135], [11.233, 6.39, 2.263], [3.742, 9.693, 0.916], [4.085, 0.848, 10.676], [7.566, 7.501, 4.886], [4.15, 10.656, 3.29], [10.99, 10.412, 3.912], [3.786, 4.292, 1.012], [1.373, 0.955, 9.371], [4.874, 8.334, 8.013], [11.09, 8.353, 5.534], [2.713, 9.175, 6.61], [1.704, 6.443, 4.846], [0.146, 9.876, 10.409], [4.576, 3.54, 9.96], [10.438, 1.548, 3.102]], "Si": [[4.385, 3.819, 4.737], [7.848, 5.682, 8.824], [10.998, 0.102, 2.587], [6.135, 8.409, 9.004], [10.207, 6.138, 10.844], [1.71, 2.874, 4.279], [4.26, 9.316, 2.378], [10.103, 9.189, 4.514], [6.055, 3.101, 9.515], [0.752, 0.642, 7.917]], "Te": [[10.132, 3.208, 8.216], [6.902, 2.579, 6.534], [0.745, 8.43, 9.082], [6.507, 7.79, 0.693], [3.11, 5.595, 9.287], [4.159, 5.816, 2.163], [9.547, 9.573, 0.188], [2.977, 2.238, 9.443], [6.869, 3.379, 1.727], [1.963, 10.222, 0.166], [2.544, 10.841, 5.307], [3.22, 2.54, 1.585], [5.536, 0.525, 4.164], [5.866, 0.283, 11.075], [6.96, 9.202, 5.641], [6.758, 5.88, 5.782], [9.665, 2.996, 4.09], [9.439, 6.395, 2.804], [1.412, 7.671, 2.798], [10.316, 3.115, 0.605], [0.18, 6.481, 5.872], [8.977, 10.338, 8.356], [3.816, 7.64, 6.548]]}}, "structure_relaxed_by_dft": {"cubic_cell_side_angstrom": 11.462, "positions_angstrom": {"O": [[5.252, 2.766, 5.737], [11.417, 2.068, 7.499], [9.726, 8.785, 9.011], [7.775, 9.619, 0.618], [9.293, 5.818, 9.748], [10.325, 4.15, 2.565], [2.266, 2.713, 11.366], [2.932, 3.859, 5.006], [1.936, 0.453, 7.037], [2.336, 1.342, 4.493], [10.447, 5.998, 4.722], [10.283, 2.561, 10.076], [4.812, 6.918, 0.737], [9.175, 11.084, 10.36], [7.826, 4.882, 4.84], [3.496, 8.283, 3.095], [4.788, 3.366, 3.238], [2.385, 6.304, 1.953], [1.864, 6.844, 8.532], [2.377, 8.857, 10.257], [5.85, 8.96, 2.191], [4.354, 0.045, 5.855], [7.02, 4.506, 9.83], [8.642, 3.582, 0.537], [1.133, 0.094, 1.822], [5.117, 5.361, 5.08], [6.715, 1.997, 10.647], [7.044, 7.11, 9.167], [6.89, 0.759, 6.057], [5.91, 0.79, 1.564], [0.013, 7.192, 10.518], [5.702, 8.713, 10.714], [9.025, 9.918, 5.333], [6.866, 5.256, 2.095], [9.368, 6.784, 0.742], [2.132, 4.054, 9.038], [4.369, 5.753, 8.241], [5.233, 8.507, 5.485], [8.727, 2.067, 7.903], [8.047, 5.223, 7.533], [11.136, 10.933, 8.095], [1.929, 3.158, 2.615], [7.208, 9.781, 8.828], [9.977, 11.094, 1.44], [9.83, 8.433, 3.169], [0.376, 3.26, 4.737], [11.077, 4.832, 11.394], [1.264, 8.881, 1.239], [8.065, 2.669, 3.182], [6.692, 10.393, 4.22], [6.033, 2.543, 8.191], [0.015, 6.549, 2.205], [3.773, 9.942, 0.977], [4.112, 0.871, 10.822], [7.665, 7.669, 4.866], [4.211, 10.777, 3.436], [11.123, 10.568, 3.847], [3.894, 4.455, 1.035], [1.34, 1.089, 9.514], [4.982, 8.584, 8.195], [11.252, 8.549, 5.505], [2.802, 9.383, 6.73], [1.803, 6.663, 5.009], [0.164, 9.96, 10.641], [4.596, 3.536, 10.159], [10.639, 1.538, 3.0]], "Si": [[4.545, 3.867, 4.772], [7.82, 5.698, 9.064], [11.16, 0.057, 2.513], [6.263, 8.541, 9.185], [10.272, 6.217, 10.989], [1.868, 2.873, 4.266], [4.32, 9.508, 2.421], [10.251, 9.339, 4.462], [6.101, 3.182, 9.702], [0.693, 0.699, 8.086]], "Te": [[10.149, 3.201, 8.314], [7.038, 2.56, 6.587], [0.748, 8.498, 9.308], [6.624, 7.995, 0.761], [3.071, 5.693, 9.528], [4.273, 5.94, 2.22], [9.688, 9.696, 0.169], [3.005, 2.3, 9.601], [7.042, 3.451, 1.785], [1.989, 10.341, 0.161], [2.516, 11.044, 5.462], [3.401, 2.665, 1.517], [5.547, 0.472, 4.371], [5.879, 0.326, 11.261], [7.162, 9.315, 5.711], [6.879, 6.009, 5.868], [9.989, 3.004, 4.026], [9.71, 6.48, 2.803], [1.507, 7.781, 2.805], [10.469, 3.161, 0.524], [0.227, 6.711, 5.935], [9.137, 10.47, 8.52], [3.945, 7.881, 6.737]]}}, "run_times": ["melt and quench on the learned potential PET-MAD-S 1.6 (with VASP's single points, to correct its pressure), 6 runs (99 to 102 atoms): 5,540 to 8,357 s each on 4 vCPUs (AMD EPYC).", "r²SCAN+rVV10 relaxation in VASP, 6 runs (99 to 102 atoms): 455 to 851 s each on 16 vCPUs (AMD EPYC).", "r²SCAN response to a field in VASP, 4 runs (99 to 102 atoms): 1,067 to 2,328 s each on 16 vCPUs (AMD EPYC, Intel Xeon).", "r²SCAN+rVV10 force constants in VASP, 4 runs (99 to 102 atoms): 450 to 661 s each on 16 vCPUs (AMD EPYC, Intel Xeon).", "r²SCAN+rVV10 elastic constants in VASP, 6 runs (99 to 102 atoms): 787 to 1,238 s each on 16 vCPUs (AMD EPYC, Intel Xeon).", "HSE06 levels in VASP, 4 runs (99 to 102 atoms): 152 to 298 s each on 16 vCPUs (AMD EPYC).", "r²SCAN optical spectrum in VASP, 4 runs (99 to 102 atoms): 433 to 935 s each on 16 vCPUs (AMD EPYC, Intel Xeon).", "r²SCAN response to a field in VASP (again, by damped steps, as the Born charges had missed their sum rule) (99 atoms): 2,824 s on 16 vCPUs (AMD EPYC)."]}